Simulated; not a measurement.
{"material": "amorphous SiO₂/largely crystalline HfO₂ with an oxide layer of 75% Ba and 25% Sc", "family": "dipole layers between amorphous silica and largely crystalline hafnia", "design": {"dopant": "Ba", "codopant": "Sc", "share": 25}, "added_cations_1e14_per_cm2": {"Ba": 5.44, "Sc": 1.81}, "method": "Learned potentials made this structure. NEP89 quenched the two films, and PET-MAD relaxed them, and then, with every mass set to 25 u, melted the middle of the stack at 5000 K, held it at 3200 K for 4.5 ps, cooled it to 1400 K in 9 ps and then to 100 K, and relaxed it. r²SCAN at 500 eV (PAW, Γ point, dipole correction) then relaxed it for up to 12 steps, towards 0.12 eV/Å. Atoms tagged 0 stayed where the potentials put them, and those tagged 2 moved as one body. The undoped stacks' and crystalline oxides' values were calculated beforehand in the DFT code, with the same PAW files. A threshold shift is the vacuum step of a blank, which is the same stack with a layer of HfO₂, less this stack's.", "check_against_measurements": "This method missed its check: for six elements, differences between mean shifts were 0.32 V off, where 0.25 was allowed and predicting no change gives 0.44. That supports a large change's direction, and not its size. The other quantities are unchecked. No measured shift was compared for Ba. Measured with Sc alone, in other stacks: −0.05 V for a whole film of its oxide, with fixed charge taken out (Adachi et al., ECS Transactions 11(4), 157, 2007).", "limits": "There is no silicon channel, gate metal or fixed charge, and the layer was put at the interface by hand. The potentials have no explicit long-range electrostatics. PET-MAD's energies favour large dipoles more than r²SCAN's do, so it probably exaggerates differences between layers. The slab's free faces can set its gap. The melt's height is fixed by an assumed volume for each oxide, which the added thickness mostly repeats.", "note": "This is one small glass. Its step scatters from glass to glass by 0.6 to 1.2 V, depending on the layer, so only the mean of many is a prediction. A state's shares are as the DFT code divides it among the atoms, and another division would give other shares.", "zero_of_the_shifts": "The blank only adds HfO₂ to HfO₂, which should shift nothing, yet its vacuum step lies 0.26 ± 0.05 V from that of the stack with no layer, for an unknown cause. So the zero of these shifts is unsure by about that much, and those from the blank were mostly more negative than the measured ones.", "threshold_shift_of_all_cells_V": {"mean": -1.13, "standard_error": 0.088, "cells": 126, "mean_from_the_stack_with_no_layer": -0.873}, "r2SCAN": {"vacuum_step_hafnia_less_silica_eV": -0.595, "slab_gap_eV": 4.476, "highest_filled_state_shares": {"Si": 0.0, "O": 0.95, "Hf": 0.05, "Ba": 0.0, "Sc": 0.0}, "lowest_empty_state_shares": {"Si": 0.01, "O": 0.45, "Hf": 0.51, "Ba": 0.02, "Sc": 0.0}, "threshold_shift_V": -1.189, "largest_force_left_eV_per_angstrom": 0.087, "dopants": {"Ba": {"effective_coordination_number": 5.35, "oxygen_bond_angstrom": 2.69, "share_of_its_oxygens_on_Si": 0.5, "share_of_its_oxygens_on_Hf": 0.61}, "Sc": {"effective_coordination_number": 5.18, "oxygen_bond_angstrom": 2.063, "share_of_its_oxygens_on_Si": 0.27, "share_of_its_oxygens_on_Hf": 0.73}}, "Si_O_Si_bridges": 43, "oxygens_on_one_Si": 10, "O_O_bonds": 0}, "structure_from_the_learned_potentials": {"cell_angstrom": [10.5, 10.5, 30.0], "elements": "Si Si Si O O Si O Si O O O O O Si O Si O Si O O O Si O O Si O O O O O Si Si Si O Si Si O Si O O O O Si O Si O O O O O Si Si O O O Si Si O O O Si O O Si O O O O O O O O O O Hf O Hf Hf Hf O O Hf O O O O O O Hf Hf O Hf Hf O O Hf Hf O O Hf Hf Hf O O O Hf O Hf O Hf Hf O O O O O Hf O O Hf O O O O O O O O O O Hf O O O O O Hf O O Hf O O O Hf Ba Sc O O O O Ba Ba Ba Sc O O O Ba Ba O O", "tags": "01111111100001010101110111110010001100111110011111000000000100001001011121112222112112211221212212122121211122121112112211112121121122212122222111111111111111111", "positions_angstrom": [[6.223, 4.49, 6.787], [6.517, 4.393, 9.867], [8.594, 2.405, 10.821], [3.933, 0.783, 14.893], [0.144, 10.077, 11.403], [10.288, 6.279, 10.81], [0.534, 5.301, 9.694], [0.033, 0.784, 12.568], [9.001, 7.318, 10.376], [4.187, 0.811, 6.136], [7.568, 8.087, 6.238], [6.368, 3.982, 8.315], [7.666, 4.291, 6.039], [5.009, 5.578, 14.544], [9.73, 7.758, 7.719], [5.523, 0.649, 14.63], [4.166, 2.169, 8.33], [5.542, 0.105, 11.802], [9.373, 4.705, 7.973], [9.12, 1.685, 12.198], [4.823, 9.348, 12.489], [3.396, 8.571, 12.44], [4.89, 8.663, 6.591], [2.506, 8.752, 13.76], [6.651, 8.161, 14.984], [7.554, 5.588, 9.666], [6.374, 7.321, 11.153], [6.895, 10.174, 11.006], [3.679, 10.112, 8.43], [10.27, 10.38, 7.447], [7.435, 0.08, 9.528], [9.988, 9.17, 8.46], [6.169, 7.696, 7.047], [6.127, 0.39, 8.612], [7.4, 7.164, 9.901], [5.253, 6.277, 11.683], [9.416, 6.224, 5.689], [9.2, 7.764, 6.184], [9.849, 3.254, 10.327], [10.083, 5.534, 12.208], [5.931, 4.661, 15.491], [10.374, 0.023, 13.988], [1.181, 9.022, 10.685], [8.571, 9.499, 9.138], [10.389, 3.931, 8.986], [5.186, 5.021, 10.603], [8.31, 1.418, 9.596], [7.219, 3.308, 10.905], [0.859, 7.497, 11.166], [5.342, 7.108, 15.305], [9.216, 4.729, 6.343], [3.746, 9.859, 6.81], [6.428, 7.874, 8.67], [5.076, 3.48, 6.181], [2.205, 9.547, 6.269], [0.645, 10.102, 6.113], [0.906, 2.618, 6.444], [0.977, 9.071, 9.08], [0.717, 1.18, 5.641], [3.84, 7.026, 11.991], [3.995, 2.358, 6.71], [5.842, 6.102, 6.748], [2.51, 2.918, 6.318], [4.596, 0.791, 9.092], [4.603, 0.885, 10.704], [0.59, 2.769, 8.064], [10.373, 3.712, 5.767], [2.689, 9.271, 11.136], [10.183, 8.895, 5.418], [8.032, 5.45, 17.026], [5.927, 1.031, 13.067], [5.694, 5.559, 13.072], [9.773, 4.792, 22.76], [6.496, 5.218, 19.126], [6.224, 1.612, 20.253], [0.088, 6.799, 15.673], [1.024, 0.657, 23.053], [6.273, 8.566, 24.15], [2.769, 3.319, 24.152], [6.273, 10.039, 22.76], [0.952, 6.265, 20.958], [9.635, 1.746, 20.425], [6.272, 2.067, 22.567], [1.058, 1.052, 20.917], [7.955, 8.405, 20.008], [4.521, 2.022, 24.525], [1.023, 2.027, 24.525], [5.707, 7.552, 18.539], [8.504, 4.31, 18.726], [9.772, 3.321, 24.152], [2.774, 10.042, 22.766], [1.195, 9.967, 18.56], [6.27, 3.318, 24.151], [10.274, 3.484, 19.562], [1.023, 7.275, 24.525], [9.776, 8.57, 24.154], [0.57, 2.535, 17.417], [2.773, 2.07, 22.566], [1.345, 4.303, 17.456], [4.522, 0.655, 23.051], [4.52, 5.904, 23.045], [6.128, 6.137, 17.242], [6.276, 7.316, 22.563], [8.168, 6.013, 20.947], [8.018, 2.023, 24.523], [9.353, 7.088, 17.063], [4.539, 6.366, 20.895], [2.878, 1.954, 20.389], [8.024, 7.272, 24.518], [1.022, 5.909, 23.049], [6.533, 7.064, 20.329], [1.019, 4.469, 24.578], [6.044, 0.952, 18.491], [2.906, 9.106, 19.143], [1.262, 2.079, 15.646], [4.521, 4.464, 24.573], [9.688, 7.522, 20.395], [2.554, 3.923, 20.151], [9.779, 2.072, 22.568], [2.773, 8.568, 24.152], [4.782, 3.022, 19.722], [4.438, 0.772, 20.959], [3.448, 5.342, 14.579], [9.774, 6.05, 18.835], [8.021, 4.465, 24.574], [4.402, 5.145, 17.512], [9.775, 10.042, 22.765], [10.093, 0.885, 18.624], [9.075, 3.05, 17.193], [6.272, 4.789, 22.76], [2.513, 7.706, 20.473], [0.772, 8.784, 20.441], [4.524, 7.27, 24.518], [2.771, 7.319, 22.565], [9.783, 7.321, 22.566], [1.342, 1.682, 12.692], [8.021, 5.904, 23.047], [2.18, 1.492, 18.512], [2.769, 4.792, 22.763], [8.022, 0.654, 23.052], [4.525, 9.712, 24.577], [8.021, 9.714, 24.577], [1.025, 9.718, 24.582], [4.229, 4.948, 19.465], [7.989, 3.477, 14.763], [1.109, 5.02, 19.307], [10.11, 8.572, 18.149], [7.546, 7.93, 16.383], [7.831, 2.893, 19.922], [7.485, 7.789, 13.737], [7.884, 0.016, 17.335], [4.321, 2.511, 16.906], [1.577, 4.094, 13.346], [1.851, 0.292, 14.858], [6.071, 9.665, 15.107], [8.018, 0.645, 20.941], [1.587, 9.834, 16.604], [9.914, 7.99, 13.469], [2.605, 7.258, 16.386], [6.406, 1.665, 15.52], [2.644, 6.358, 19.013]]}, "structure_after_r2SCAN": {"cell_angstrom": [10.5, 10.5, 30.0], "elements": "Si Si Si O O Si O Si O O O O O Si O Si O Si O O O Si O O Si O O O O O Si Si Si O Si Si O Si O O O O Si O Si O O O O O Si Si O O O Si Si O O O Si O O Si O O O O O O O O O O Hf O Hf Hf Hf O O Hf O O O O O O Hf Hf O Hf Hf O O Hf Hf O O Hf Hf Hf O O O Hf O Hf O Hf Hf O O O O O Hf O O Hf O O O O O O O O O O Hf O O O O O Hf O O Hf O O O Hf Ba Sc O O O O Ba Ba Ba Sc O O O Ba Ba O O", "tags": "01111111100001010101110111110010001100111110011111000000000100001001011121112222112112211221212212122121211122121112112211112121121122212122222111111111111111111", "positions_angstrom": [[6.223, 4.49, 6.787], [6.537, 4.4, 9.86], [8.589, 2.402, 10.791], [3.654, 1.305, 14.836], [0.194, 10.138, 11.406], [10.28, 6.301, 10.801], [0.529, 5.305, 9.701], [0.004, 0.846, 12.556], [9.01, 7.336, 10.337], [4.187, 0.811, 6.136], [7.568, 8.087, 6.238], [6.368, 3.982, 8.315], [7.666, 4.291, 6.039], [5.025, 5.798, 14.568], [9.73, 7.758, 7.719], [5.235, 0.99, 14.638], [4.166, 2.169, 8.33], [5.504, 0.143, 11.826], [9.373, 4.705, 7.973], [9.088, 1.679, 12.161], [4.789, 9.358, 12.458], [3.394, 8.528, 12.378], [4.89, 8.663, 6.591], [2.482, 8.567, 13.669], [6.435, 8.652, 14.858], [7.574, 5.592, 9.637], [6.43, 7.33, 11.149], [6.888, 10.274, 11.033], [3.679, 10.112, 8.43], [10.27, 10.38, 7.447], [7.435, 0.097, 9.536], [9.988, 9.17, 8.46], [6.169, 7.696, 7.047], [6.127, 0.39, 8.612], [7.415, 7.167, 9.876], [5.302, 6.295, 11.678], [9.416, 6.224, 5.689], [9.2, 7.764, 6.184], [9.854, 3.25, 10.322], [10.012, 5.585, 12.202], [5.943, 5.013, 15.63], [10.322, 0.119, 13.985], [1.19, 9.038, 10.686], [8.571, 9.499, 9.138], [10.389, 3.931, 8.986], [5.233, 5.027, 10.621], [8.324, 1.429, 9.551], [7.228, 3.31, 10.88], [0.834, 7.523, 11.168], [5.286, 7.407, 15.151], [9.216, 4.729, 6.343], [3.746, 9.859, 6.81], [6.428, 7.874, 8.67], [5.076, 3.48, 6.181], [2.205, 9.547, 6.269], [0.645, 10.102, 6.113], [0.906, 2.618, 6.444], [0.977, 9.071, 9.08], [0.717, 1.18, 5.641], [3.868, 7.005, 11.888], [3.995, 2.358, 6.71], [5.842, 6.102, 6.748], [2.51, 2.918, 6.318], [4.596, 0.791, 9.092], [4.576, 0.902, 10.693], [0.59, 2.769, 8.064], [10.373, 3.712, 5.767], [2.71, 9.258, 11.077], [10.183, 8.895, 5.418], [7.888, 6.091, 17.108], [5.745, 1.141, 13.068], [5.766, 5.674, 13.114], [9.564, 5.487, 22.739], [6.247, 5.9, 19.133], [6.011, 2.378, 20.281], [-0.064, 7.267, 15.643], [0.814, 1.352, 23.032], [6.063, 9.26, 24.129], [2.559, 4.013, 24.131], [6.063, 10.734, 22.74], [0.757, 6.928, 20.937], [9.429, 2.396, 20.409], [6.063, 2.762, 22.546], [0.854, 1.737, 20.913], [7.783, 9.089, 20.09], [4.311, 2.717, 24.504], [0.813, 2.722, 24.504], [5.759, 8.297, 18.437], [8.321, 4.998, 18.808], [9.563, 4.016, 24.131], [2.564, 10.737, 22.745], [1.024, 10.584, 18.536], [6.06, 4.012, 24.131], [10.103, 4.124, 19.558], [0.813, 7.97, 24.505], [9.566, 9.264, 24.133], [0.323, 3.148, 17.44], [2.564, 2.764, 22.546], [1.214, 4.869, 17.445], [4.313, 1.35, 23.031], [4.311, 6.598, 23.024], [6.012, 6.76, 17.203], [6.066, 8.01, 22.542], [7.973, 6.657, 20.894], [7.809, 2.717, 24.502], [9.222, 7.669, 17.005], [4.328, 7.082, 20.832], [2.662, 2.631, 20.371], [7.814, 7.967, 24.498], [0.812, 6.603, 23.028], [6.348, 7.724, 20.307], [0.809, 5.164, 24.558], [5.844, 1.71, 18.518], [2.759, 9.839, 19.236], [0.802, 2.616, 15.591], [4.312, 5.158, 24.552], [9.526, 8.166, 20.373], [2.362, 4.601, 20.152], [9.569, 2.766, 22.547], [2.564, 9.262, 24.131], [4.564, 3.724, 19.688], [4.238, 1.484, 20.95], [3.481, 5.454, 14.568], [9.633, 6.696, 18.824], [7.811, 5.16, 24.553], [4.23, 5.85, 17.461], [9.566, 10.737, 22.744], [9.883, 1.485, 18.629], [8.868, 3.726, 17.275], [6.062, 5.484, 22.739], [2.343, 8.365, 20.448], [0.579, 9.44, 20.382], [4.314, 7.965, 24.498], [2.562, 8.014, 22.544], [9.574, 8.016, 22.545], [1.268, 1.8, 12.768], [7.812, 6.599, 23.026], [1.96, 2.123, 18.49], [2.56, 5.486, 22.742], [7.813, 1.348, 23.031], [4.315, 10.407, 24.556], [7.812, 10.409, 24.557], [0.815, 10.412, 24.561], [4.016, 5.634, 19.405], [7.912, 3.618, 14.84], [0.934, 5.668, 19.268], [9.889, 9.182, 18.105], [7.418, 8.41, 16.191], [7.644, 3.628, 20.04], [7.266, 8.542, 13.562], [7.456, 0.129, 17.821], [4.237, 3.076, 16.905], [1.558, 4.278, 13.314], [1.58, 0.875, 14.914], [5.569, 9.976, 15.202], [7.788, 1.317, 20.9], [1.47, 10.358, 16.619], [9.686, 8.153, 13.343], [2.468, 7.632, 16.155], [6.166, 1.983, 15.49], [2.437, 7.046, 18.954]]}, "run_times": ["melt and quench of 2 cells with the learned potential PET-MAD, 64 runs (161 atoms): 2,143 to 4,355 s each on 4 vCPUs (AMD EPYC, Intel Xeon).", "r²SCAN relaxation, 127 runs (161 atoms): 105 to 1,159 s each on 16 vCPUs (AMD EPYC, Intel Xeon).", "HSE06 single point, 4 runs (161 atoms): 403 to 1,160 s each on 16 vCPUs (AMD EPYC, Intel Xeon)."]}